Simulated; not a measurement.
{"material": "amorphous In₂Si₂O₇ on monolayer WSe₂", "family": "amorphous insulators on monolayer channels", "design": {"channel": "WSe2", "host": "Si", "guest": "In", "share": 0.5, "nitrogen": 0}, "what": "one periodic stack of amorphous In₂Si₂O₇ and monolayer WSe₂, with two interfaces", "formula": "In26W12H8O95Se24Si26", "method": "A stack is periodic, with one perfect trigonal prismatic sheet of 12 formula units between the two faces of a film of the insulator. The film was melted and quenched alone by the learned potential PET-MAD, with every mass set to 25 u, and four hydrogens on each face, which extra anions balance (two H₂O in an oxide). Restraints kept it within 21 Å, the anions apart, and each hydrogen on an anion near its face. That potential, with D3's dispersion, laid the sheet on the film and set the stack's height. Then r²SCAN+rVV10 relaxed its atoms for up to about eight steps at Γ, and r²SCAN at one other k-point lined up the sheet and the film's middle by the potentials at their atoms. The insulator's edges are medians over 6 cells of the glass alone, which PET-MAD quenched and r²SCAN relaxed. They are from PBE0 with 1/ε∞ of exact exchange, in one snapshot of PET-MAD's zero-point and 300 K vibrations. The sheet is cut from the 2H crystal, as r²SCAN+rVV10 relaxes that. Its edges are the free sheet's in HSE06, each moved as spin–orbit coupling moves r²SCAN's. The code is our DFT code, but for the crystal, the spin–orbit shifts and the glass's ε∞, which are VASP's.", "check_against_measurements": {"summary": "This method failed its check, against 20 barriers for holes by photoemission on MoS₂ and WS₂ of one or more layers. A change of insulator was 1.31 eV off (root mean square), where 0.5 was allowed and predicting no change gives 1.28. The values were 1.0 eV off, and the worst, one each of TiO₂ and ZnO, 2.5 eV. Three changes of channel on silica were 0.95 eV off, against 0.57. Six conduction edges by internal photoemission were from 0.4 eV too low to 1.4 eV too high. These figures are from before hydrogen was tethered to the anions in the melt. The channel's gap, which the barrier for electrons subtracts, is unchecked, as are the density, the permittivity and the bonds.", "properties": {}}, "caveats": ["The barriers rest on the dipoles of the film's faces, which the potential and the assumed amount of hydrogen set, and the standard errors leave that out. The potential feels no long-range field, and nothing keeps a film unpolarised. So a stack's barriers are for the film's middle, between faces whose own can differ by 2 eV. An insulator that is grown on a sheet may meet it quite differently, and its screening of the sheet's gap isn't included.", "A stack has a gap if r²SCAN gives it over 0.3 eV at its one k-point. The others are averaged in, and the mean is unsound if they are the majority.", "By our own rule, a cell is partly crystallised if its cations' strongest Bragg peak is over half a perfect crystal's. Glassy ones have 0.15 to 0.4 of it, and some lie between.", "The hybrid's gaps of these glasses can miss those of real films by about 2 eV either way. Silica's is 9.9 eV against a measured 8.9 (Afanas'ev and Stesmans, 2000).", "The quick quench leaves defects in some films, such as molecules of water, or silicon with under four anions."], "against_photoemission": "This very pair wasn't compared. In the check's SiO₂ on multilayer WSe₂, the insulator's conduction edge over the channel's valence edge is 0.41 eV below one group's measured value. This design may miss by another amount.", "this_stack": {"electron_barrier_ev": -0.494, "hole_barrier_ev": 3.925, "r2scan_gap_at_one_k_point_ev": 1.288}, "mean_of_all_stacks": {"electron_barrier_ev": -0.42, "hole_barrier_ev": 3.853, "percent_with_a_gap": 93.75}, "partly_crystallised": false, "strongest_bragg_peak_of_the_cations": 0.231, "closest_pair_across_without_hydrogen": {"atoms": "Se–O", "angstrom": 2.82}, "hydrogens_on_no_anion": 0, "oxygens_with_two_or_more_hydrogens": 0, "silicons_with_under_four_anions": 0, "quench_ps": 15.0, "structure_from_learned_potential": {"lattice_angstrom": [[11.424, 0.0, 0.0], [-5.712, 9.894, 0.0], [0.0, 0.0, 27.102]], "sites_fractional": [["W", 0.1438, 0.6443, 0.0604], ["Se", 0.8122, 0.3123, 0.9996], ["Se", 0.8106, 0.3121, 0.1229], ["W", 0.3121, 0.9811, 0.0596], ["Se", 0.9774, 0.6447, 0.9997], ["Se", 0.9792, 0.645, 0.1225], ["W", 0.1458, 0.1454, 0.0621], ["Se", 0.8124, 0.813, 0.9999], ["Se", 0.8114, 0.8099, 0.1232], ["W", 0.3116, 0.4782, 0.0608], ["Se", 0.9753, 0.142, 0.0029], ["Se", 0.9781, 0.1454, 0.1235], ["W", 0.479, 0.8127, 0.0602], ["Se", 0.1436, 0.4764, 0.9995], ["Se", 0.1448, 0.4787, 0.1217], ["W", 0.4784, 0.3124, 0.0607], ["Se", 0.1434, 0.9797, 0.9997], ["Se", 0.1461, 0.978, 0.1225], ["W", 0.6458, 0.6453, 0.0608], ["Se", 0.3101, 0.3109, 0.9996], ["Se", 0.3129, 0.3136, 0.1226], ["W", 0.8092, 0.9764, 0.0627], ["Se", 0.479, 0.645, 0.9992], ["Se", 0.4786, 0.6455, 0.1213], ["W", 0.6449, 0.1458, 0.0609], ["Se", 0.3111, 0.8117, 0.9987], ["Se", 0.311, 0.8141, 0.12], ["W", 0.8114, 0.4785, 0.0612], ["Se", 0.48, 0.1472, 0.9985], ["Se", 0.4775, 0.1457, 0.1219], ["W", 0.9782, 0.8114, 0.0612], ["Se", 0.6458, 0.4789, 0.9993], ["Se", 0.6447, 0.4788, 0.1224], ["W", 0.9769, 0.3116, 0.0617], ["Se", 0.6468, 0.9794, 0.9996], ["Se", 0.6421, 0.9781, 0.1228], ["Si", 0.085, 0.2915, 0.8549], ["O", 0.0738, 0.0352, 0.822], ["Si", 0.9929, 0.0422, 0.3072], ["In", 0.7878, 0.1133, 0.5748], ["O", 0.1774, 0.3805, 0.526], ["In", 0.5911, 0.3561, 0.7317], ["O", 0.4783, 0.7268, 0.6208], ["O", 0.8823, 0.8559, 0.6268], ["Si", 0.8649, 0.164, 0.361], ["In", 0.9204, 0.8422, 0.8533], ["O", 0.9828, 0.5435, 0.3477], ["Si", 0.0602, 0.0558, 0.4867], ["O", 0.9309, 0.8005, 0.7773], ["O", 0.9475, 0.2261, 0.8223], ["O", 0.1527, 0.5456, 0.4651], ["O", 0.7209, 0.1045, 0.4965], ["In", 0.6893, 0.803, 0.5059], ["O", 0.7132, 0.9074, 0.5675], ["O", 0.1152, 0.9536, 0.6766], ["In", 0.0322, 0.9889, 0.7428], ["O", 0.8807, 0.6172, 0.5983], ["O", 0.0166, 0.4702, 0.6551], ["O", 0.1199, 0.8294, 0.3886], ["In", 0.4671, 0.5477, 0.6504], ["O", 0.9093, 0.0444, 0.4968], ["O", 0.2384, 0.2164, 0.6229], ["O", 0.8446, 0.0206, 0.7512], ["O", 0.7198, 0.5687, 0.7638], ["O", 0.1143, 0.1775, 0.2824], ["In", 0.3738, 0.4835, 0.5004], ["O", 0.7109, 0.4092, 0.5077], ["O", 0.9963, 0.4406, 0.5495], ["O", 0.162, 0.8161, 0.543], ["O", 0.8191, 0.0716, 0.4115], ["O", 0.7422, 0.6464, 0.5134], ["Si", 0.878, 0.1165, 0.7029], ["In", 0.2498, 0.2797, 0.6953], ["In", 0.0472, 0.0483, 0.6132], ["O", 0.6615, 0.7676, 0.4347], ["O", 0.9527, 0.9166, 0.2694], ["O", 0.2651, 0.4223, 0.2364], ["In", 0.1903, 0.5983, 0.7001], ["O", 0.5944, 0.8476, 0.7973], ["O", 0.0309, 0.1379, 0.6913], ["O", 0.8791, 0.2582, 0.713], ["O", 0.3652, 0.6967, 0.7491], ["O", 0.2746, 0.4051, 0.3306], ["Si", 0.033, 0.5866, 0.2928], ["Si", 0.224, 0.9051, 0.665], ["O", 0.4403, 0.4602, 0.5774], ["Si", 0.6211, 0.5356, 0.8131], ["Si", 0.8535, 0.1315, 0.4659], ["O", 0.5004, 0.5712, 0.8078], ["O", 0.7758, 0.0435, 0.6574], ["O", 0.4584, 0.4047, 0.7015], ["O", 0.0159, 0.9218, 0.4535], ["O", 0.9303, 0.6071, 0.4605], ["Si", 0.0124, 0.8808, 0.3957], ["O", 0.5347, 0.1594, 0.7588], ["O", 0.2833, 0.7033, 0.3799], ["O", 0.7138, 0.64, 0.8568], ["O", 0.5473, 0.2393, 0.3302], ["O", 0.6818, 0.5395, 0.426], ["Si", 0.3997, 0.7228, 0.5698], ["In", 0.3973, 0.6102, 0.3609], ["O", 0.3377, 0.2226, 0.3727], ["In", 0.1282, 0.3938, 0.6014], ["In", 0.5394, 0.1891, 0.8364], ["O", 0.3862, 0.6633, 0.2886], ["O", 0.3372, 0.1346, 0.8462], ["In", 0.6854, 0.8408, 0.6401], ["Si", 0.7795, 0.552, 0.4753], ["In", 0.066, 0.6357, 0.5796], ["O", 0.7793, 0.4181, 0.7045], ["O", 0.398, 0.6595, 0.8751], ["Si", 0.5273, 0.8034, 0.7428], ["O", 0.9836, 0.1913, 0.5953], ["O", 0.8577, 0.7648, 0.3808], ["In", 0.0838, 0.6265, 0.4119], ["O", 0.7511, 0.2083, 0.3544], ["Si", 0.8836, 0.655, 0.7497], ["In", 0.7584, 0.0446, 0.8191], ["O", 0.1277, 0.4505, 0.8579], ["Si", 0.844, 0.6993, 0.6374], ["O", 0.2223, 0.2986, 0.8303], ["O", 0.3681, 0.4637, 0.4234], ["O", 0.5928, 0.7393, 0.7061], ["In", 0.4859, 0.3548, 0.4204], ["O", 0.303, 0.9828, 0.6143], ["O", 0.7807, 0.2924, 0.6257], ["Si", 0.6158, 0.2158, 0.6176], ["O", 0.0598, 0.2101, 0.9064], ["O", 0.4681, 0.6865, 0.5228], ["Si", 0.2693, 0.5654, 0.252], ["O", 0.3833, 0.0726, 0.5252], ["O", 0.9797, 0.5981, 0.7666], ["O", 0.7904, 0.9174, 0.8699], ["Si", 0.4887, 0.0455, 0.7161], ["O", 0.4998, 0.0042, 0.3732], ["O", 0.2437, 0.6112, 0.5826], ["O", 0.411, 0.8666, 0.558], ["Si", 0.8657, 0.3659, 0.6755], ["O", 0.4475, 0.3419, 0.4969], ["In", 0.3054, 0.8774, 0.3474], ["O", 0.5508, 0.9475, 0.7206], ["O", 0.8923, 0.6925, 0.6922], ["In", 0.1834, 0.2824, 0.3921], ["Si", 0.0691, 0.4207, 0.5004], ["O", 0.8643, 0.0634, 0.3175], ["In", 0.3024, 0.5421, 0.8083], ["O", 0.5544, 0.3732, 0.812], ["In", 0.5918, 0.189, 0.4985], ["O", 0.0151, 0.2855, 0.3685], ["O", 0.958, 0.2906, 0.4695], ["O", 0.5882, 0.6268, 0.3541], ["O", 0.1261, 0.0612, 0.5407], ["O", 0.3022, 0.0287, 0.307], ["In", 0.6014, 0.747, 0.861], ["O", 0.1469, 0.7537, 0.2873], ["O", 0.7865, 0.3572, 0.8351], ["O", 0.5508, 0.3058, 0.6017], ["O", 0.907, 0.5591, 0.2564], ["O", 0.5873, 0.2338, 0.4239], ["In", 0.6408, 0.4928, 0.5664], ["O", 0.16, 0.1896, 0.4577], ["O", 0.6076, 0.1216, 0.5726], ["Si", 0.231, 0.1592, 0.8165], ["In", 0.9683, 0.427, 0.7993], ["O", 0.0326, 0.8079, 0.9013], ["Si", 0.5964, 0.1633, 0.3699], ["O", 0.0455, 0.0133, 0.3604], ["O", 0.6775, 0.6252, 0.6312], ["O", 0.3044, 0.6559, 0.2008], ["O", 0.3272, 0.9547, 0.7119], ["O", 0.1681, 0.7436, 0.6584], ["Si", 0.3865, 0.1855, 0.3197], ["O", 0.1385, 0.4639, 0.7589], ["In", 0.3422, 0.225, 0.5593], ["O", 0.1151, 0.5189, 0.2684], ["O", 0.6311, 0.0876, 0.8589], ["Si", 0.3112, 0.9305, 0.5576], ["O", 0.5475, 0.1431, 0.6686], ["O", 0.2542, 0.4587, 0.6662], ["O", 0.373, 0.2786, 0.2764], ["Si", 0.6983, 0.6827, 0.3967], ["Si", 0.2568, 0.3214, 0.2804], ["O", 0.2422, 0.1618, 0.7554], ["H", 0.1133, 0.8136, 0.2785], ["H", 0.8211, 0.5128, 0.273], ["H", 0.3773, 0.7448, 0.2087], ["H", 0.8717, 0.8339, 0.2778], ["H", 0.9742, 0.1273, 0.9088], ["H", 0.1241, 0.8809, 0.8972], ["H", 0.3577, 0.6991, 0.8954], ["H", 0.7856, 0.2901, 0.8574]]}, "structure_after_r2scan": {"lattice_angstrom": [[11.424, 0.0, 0.0], [-5.712, 9.894, 0.0], [0.0, 0.0, 27.102]], "sites_fractional": [["W", 0.0253, 0.5637, 0.045], ["Se", 0.6932, 0.23, 0.9837], ["Se", 0.6915, 0.2306, 0.1072], ["W", 0.1915, 0.8966, 0.0446], ["Se", 0.8595, 0.5637, 0.9828], ["Se", 0.8593, 0.5647, 0.1065], ["W", 0.0259, 0.0636, 0.0467], ["Se", 0.6906, 0.7318, 0.9826], ["Se", 0.6919, 0.7281, 0.1065], ["W", 0.1915, 0.3957, 0.0459], ["Se", 0.8571, 0.0619, 0.9863], ["Se", 0.8578, 0.0627, 0.1082], ["W", 0.3584, 0.7293, 0.045], ["Se", 0.0245, 0.396, 0.9845], ["Se", 0.0258, 0.398, 0.1076], ["W", 0.3608, 0.2306, 0.0461], ["Se", 0.0251, 0.8998, 0.9835], ["Se", 0.0251, 0.8949, 0.107], ["W", 0.5263, 0.5627, 0.0444], ["Se", 0.1944, 0.2293, 0.9855], ["Se", 0.1936, 0.2306, 0.1081], ["W", 0.6905, 0.8954, 0.0462], ["Se", 0.357, 0.5606, 0.9837], ["Se", 0.3606, 0.5629, 0.1062], ["W", 0.526, 0.0631, 0.0453], ["Se", 0.1921, 0.7295, 0.9832], ["Se", 0.1918, 0.7306, 0.1064], ["W", 0.693, 0.3973, 0.0449], ["Se", 0.3598, 0.0644, 0.9838], ["Se", 0.3585, 0.0617, 0.1069], ["W", 0.859, 0.7304, 0.0443], ["Se", 0.5258, 0.3951, 0.9832], ["Se", 0.5276, 0.3984, 0.107], ["W", 0.8589, 0.2305, 0.0463], ["Se", 0.526, 0.8964, 0.9837], ["Se", 0.5235, 0.8953, 0.1072], ["Si", 0.097, 0.3053, 0.8561], ["O", 0.1002, 0.0438, 0.8277], ["Si", 0.0283, 0.0651, 0.3114], ["In", 0.818, 0.132, 0.5771], ["O", 0.2017, 0.3975, 0.5304], ["In", 0.6176, 0.3731, 0.7358], ["O", 0.5071, 0.7463, 0.624], ["O", 0.9111, 0.8744, 0.6311], ["Si", 0.8985, 0.1842, 0.3647], ["In", 0.9427, 0.8487, 0.8569], ["O", 0.0197, 0.5667, 0.356], ["Si", 0.0934, 0.0821, 0.4908], ["O", 0.9381, 0.8217, 0.7781], ["O", 0.972, 0.2539, 0.817], ["O", 0.1887, 0.5729, 0.4722], ["O", 0.7523, 0.1272, 0.4994], ["In", 0.709, 0.818, 0.5081], ["O", 0.7441, 0.9257, 0.5694], ["O", 0.1448, 0.9745, 0.6814], ["In", 0.0576, 0.0094, 0.7475], ["O", 0.9103, 0.6377, 0.6009], ["O", 0.0451, 0.4935, 0.6583], ["O", 0.1564, 0.8565, 0.3952], ["In", 0.4946, 0.5673, 0.6552], ["O", 0.9475, 0.0788, 0.5015], ["O", 0.2656, 0.2367, 0.6267], ["O", 0.8712, 0.039, 0.7526], ["O", 0.7284, 0.59, 0.7638], ["O", 0.1496, 0.2026, 0.2881], ["In", 0.3958, 0.4998, 0.5034], ["O", 0.7409, 0.4307, 0.5113], ["O", 0.0237, 0.4597, 0.5541], ["O", 0.191, 0.8351, 0.5466], ["O", 0.8534, 0.093, 0.4156], ["O", 0.768, 0.6658, 0.5171], ["Si", 0.9055, 0.1353, 0.7045], ["In", 0.2776, 0.2966, 0.6995], ["In", 0.0753, 0.0678, 0.6174], ["O", 0.6931, 0.7898, 0.4367], ["O", 0.9931, 0.9397, 0.2746], ["O", 0.2985, 0.4468, 0.2406], ["In", 0.2192, 0.6209, 0.7035], ["O", 0.628, 0.8573, 0.8], ["O", 0.0582, 0.1557, 0.6937], ["O", 0.9092, 0.2771, 0.7134], ["O", 0.3956, 0.7159, 0.7511], ["O", 0.3109, 0.4296, 0.3349], ["Si", 0.0674, 0.6077, 0.3005], ["Si", 0.2536, 0.9267, 0.6689], ["O", 0.462, 0.479, 0.5818], ["Si", 0.6352, 0.5515, 0.8156], ["Si", 0.8871, 0.1584, 0.4691], ["O", 0.5075, 0.5751, 0.8127], ["O", 0.8025, 0.0615, 0.659], ["O", 0.4855, 0.4177, 0.7025], ["O", 0.0453, 0.9474, 0.4578], ["O", 0.9654, 0.6334, 0.4674], ["Si", 0.0464, 0.9057, 0.4003], ["O", 0.565, 0.1777, 0.763], ["O", 0.3207, 0.728, 0.3851], ["O", 0.7299, 0.6568, 0.8586], ["O", 0.5823, 0.2619, 0.3338], ["O", 0.7177, 0.5637, 0.4296], ["Si", 0.4264, 0.7412, 0.5736], ["In", 0.4317, 0.6345, 0.3621], ["O", 0.3736, 0.245, 0.3773], ["In", 0.1578, 0.4128, 0.6061], ["In", 0.5711, 0.2089, 0.8418], ["O", 0.4182, 0.69, 0.2904], ["O", 0.3683, 0.1574, 0.8503], ["In", 0.7145, 0.859, 0.6422], ["Si", 0.8123, 0.5751, 0.4799], ["In", 0.0942, 0.6552, 0.5838], ["O", 0.8079, 0.4347, 0.7108], ["O", 0.4232, 0.7142, 0.8726], ["Si", 0.558, 0.8201, 0.7463], ["O", 0.012, 0.2114, 0.5996], ["O", 0.8929, 0.7891, 0.3848], ["In", 0.1226, 0.656, 0.4189], ["O", 0.7846, 0.2286, 0.3584], ["Si", 0.8939, 0.6748, 0.7534], ["In", 0.7869, 0.0617, 0.8204], ["O", 0.1482, 0.4662, 0.8632], ["Si", 0.8701, 0.716, 0.6401], ["O", 0.2362, 0.3061, 0.8383], ["O", 0.4024, 0.4856, 0.4271], ["O", 0.6208, 0.7558, 0.708], ["In", 0.521, 0.3803, 0.4248], ["O", 0.3308, 0.0048, 0.6177], ["O", 0.8086, 0.3184, 0.6289], ["Si", 0.6445, 0.2352, 0.6209], ["O", 0.0319, 0.2123, 0.9047], ["O", 0.4918, 0.704, 0.5259], ["Si", 0.2991, 0.5895, 0.2544], ["O", 0.4131, 0.0924, 0.5289], ["O", 0.9834, 0.6188, 0.777], ["O", 0.8235, 0.9369, 0.8715], ["Si", 0.5205, 0.0645, 0.7202], ["O", 0.5323, 0.0282, 0.3787], ["O", 0.2712, 0.6294, 0.5875], ["O", 0.4392, 0.886, 0.5627], ["Si", 0.8945, 0.3876, 0.6791], ["O", 0.4801, 0.3649, 0.5022], ["In", 0.3392, 0.9003, 0.3518], ["O", 0.583, 0.9666, 0.7253], ["O", 0.9144, 0.7037, 0.6951], ["In", 0.2184, 0.3014, 0.3948], ["Si", 0.0977, 0.4434, 0.5048], ["O", 0.8975, 0.0832, 0.3215], ["In", 0.3226, 0.5715, 0.814], ["O", 0.5875, 0.3921, 0.8148], ["In", 0.6216, 0.2102, 0.502], ["O", 0.0492, 0.3044, 0.3727], ["O", 0.9871, 0.319, 0.4716], ["O", 0.6219, 0.6466, 0.357], ["O", 0.1562, 0.0815, 0.545], ["O", 0.3365, 0.0518, 0.3113], ["In", 0.6261, 0.7688, 0.8687], ["O", 0.1809, 0.7754, 0.2944], ["O", 0.8079, 0.3706, 0.8504], ["O", 0.5752, 0.3213, 0.6042], ["O", 0.941, 0.5837, 0.2655], ["O", 0.6227, 0.2595, 0.4275], ["In", 0.6595, 0.5085, 0.5682], ["O", 0.1985, 0.2156, 0.4624], ["O", 0.6387, 0.1412, 0.576], ["Si", 0.2544, 0.1741, 0.8228], ["In", 0.9876, 0.4598, 0.8104], ["O", 0.0361, 0.7533, 0.8835], ["Si", 0.6307, 0.1867, 0.374], ["O", 0.0814, 0.0391, 0.3652], ["O", 0.704, 0.6432, 0.6326], ["O", 0.3168, 0.6684, 0.2018], ["O", 0.3588, 0.9743, 0.7151], ["O", 0.1969, 0.7654, 0.6614], ["Si", 0.4214, 0.2088, 0.3238], ["O", 0.1563, 0.5049, 0.7665], ["In", 0.3694, 0.2427, 0.5633], ["O", 0.1482, 0.539, 0.2764], ["O", 0.6504, 0.0911, 0.8584], ["Si", 0.3397, 0.9504, 0.5613], ["O", 0.5784, 0.1605, 0.6719], ["O", 0.2807, 0.4775, 0.6724], ["O", 0.4074, 0.3026, 0.2811], ["Si", 0.7328, 0.7052, 0.3994], ["Si", 0.2919, 0.3466, 0.2841], ["O", 0.2639, 0.1817, 0.7611], ["H", 0.1456, 0.8327, 0.2838], ["H", 0.8531, 0.5298, 0.28], ["H", 0.385, 0.762, 0.2044], ["H", 0.9043, 0.8612, 0.2767], ["H", 0.9696, 0.1169, 0.8987], ["H", 0.1327, 0.8132, 0.884], ["H", 0.3789, 0.6793, 0.9041], ["H", 0.8178, 0.3082, 0.872]]}, "definitions": "The barrier for holes is the channel's valence edge less the insulator's, and that for electrons is the insulator's conduction edge less the channel's. By our own rule, the glass's valence edge passes over one filled level for every 20 anions, which in oxides usually puts it 0.2 to 0.7 eV under the highest, and with nitrogen can put it further. Its conduction edge passes over up to as many empty levels that are spread over fewer than ten atoms.", "run_times": ["r²SCAN and HSE06 on the channel in our DFT code, 2 runs (3 to 12 atoms): 24 to 45 s each on 16 vCPUs (AMD EPYC, Intel Xeon).", "melt, quench and vibrations of the glass with PET-MAD, 6 runs (121 atoms): 1,505 to 3,036 s each on 4 vCPUs (AMD EPYC, Intel Xeon).", "r²SCAN relaxation of the glass in our DFT code, 6 runs (121 atoms): 483 to 802 s each on 16 vCPUs (AMD EPYC, Intel Xeon).", "levels of the glass in our DFT code, once with HSE06 and twice with dielectric-dependent PBE0, 6 runs (121 atoms): 249 to 633 s each on 16 vCPUs (AMD EPYC, Intel Xeon).", "melt and quench of the film with PET-MAD, 16 runs (155 atoms): 1,065 to 4,003 s each on 4 vCPUs (AMD EPYC, Intel Xeon).", "relaxation of the sheet on the film with PET-MAD and D3, 16 runs (191 atoms): 547 to 1,160 s each on 4 vCPUs (AMD EPYC).", "r²SCAN+rVV10 relaxation of the stack in our DFT code, 16 runs (191 atoms): 89 to 227 s each on 16 vCPUs (AMD EPYC)."]}